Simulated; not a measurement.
{"formula": "Ba2PtZn3", "space_group": "Fmmm", "property": "orbital make-up of the electronic states", "method": {"name": "r²SCAN, with Löwdin's projections of the states", "program": "our DFT code", "known_error": "In our tests on 61 crystals, our DFT code and VASP agreed within 0.05 eV on a centre and 1 point on a share nine times in ten, but another choice of orbitals often changes a share by 10 to 60% of itself, and typically moves a centre by 0.1 eV, or by 0.3 for an early metal's d and 0.7 for a metal's p."}, "notes": ["Our DFT code projects the states on free atoms' orbitals, made orthogonal by Löwdin's method, and our own script averages over energy, so counts and shares are approximate.", "A shell's centre is the mean energy of the middle 80% of its filled states, over all its element's atoms, and its marks are the means around their 10% and 90% points. Its count includes its share of the bonds, so a formally empty shell has one too.", "In our tests against measurement (in arXiv:1505.05245 and arXiv:2007.11150), r²SCAN put the d states of Zn and Cd 1.6 to 3.2 eV too high.", "Energies are from the Fermi level, and states are counted down to −12 eV, or −17 for Ba 5p and Zn 3d. A shell may have gaps between its marks, so its centre is a mean and needn't be a level. Weight in a distant band can pull a mark far out, and the centre too.", "Densities of states are of both spins, and are converged to about 5%, except beside narrow peaks and in dips. Those at the Fermi level are averaged over about 0.1 eV, so beside a steep edge they take in its tail.", "The empty d shell of Ba is projected on for the shares, and not for the counts.", "The d shell of Ba is wide enough to take in part of the neighbours' states, so its weight at the Fermi level can be too high.", "These states are calculated without spin–orbit coupling, which would split Ba 5p and Pt 5d."], "caution": "Some of these results are doubtful; see the notes after them.", "values": {"filled_shells": {"Ba 5p": {"electrons_per_atom": 6.0, "centre_eV": -13.85, "lower_mark_eV": -14.0, "upper_mark_eV": -13.7}, "Pt 5d": {"electrons_per_atom": 9.5, "centre_eV": -2.82, "lower_mark_eV": -3.9, "upper_mark_eV": -2.2}, "Zn 3d": {"electrons_per_atom": 10.0, "centre_eV": -7.43, "lower_mark_eV": -7.7, "upper_mark_eV": -7.2}}, "states_at_the_fermi_level_per_eV_per_atom": 0.57, "mean_states_per_eV_per_atom_in_ranges_from_the_fermi_level": {"−1.5 to 0 eV": 0.39, "−0.3 to 0 eV": 0.7, "0 to 0.3 eV": 0.57, "0 to 1.5 eV": 0.82}, "shares_at_the_fermi_level_percent": {"Ba 5d": 46, "Pt 5d": 5, "Zn 3d": 1, "the rest": 49}, "states_at_the_fermi_level_per_eV_per_atom_of_its_element": {"Ba 5d": 0.79, "Pt 5d": 0.16, "Zn 3d": 0.006}}, "structure": {"cell": {"a": 9.132, "b": 9.164, "c": 15.494}, "sites": [["Ba", "8f", 0.25, 0.25, 0.25], ["Ba", "8g", 0.2433, 0, 0], ["Pt", "8i", 0, 0, 0.1641], ["Zn", "8i", 0, 0, 0.3292], ["Zn", "16m", 0, 0.2469, 0.0854]], "relaxed_in": "r²SCAN", "starting_structure": "a calculated one from the Alexandria database"}, "ground_state": {"method": "r²SCAN", "program": "our DFT code", "energy_above_hull_meV_per_atom": 46, "magnetic_order": "none"}, "notes_on_the_results": {"notes": ["Within 1.5 eV of the Fermi level the density of states, per eV and atom and averaged over about 0.1 eV, is highest (1.09) at +0.85 eV. It stays above half of that from −0.38 to +1.48 eV. Within 1.5 eV of the Fermi level it is lowest (0.20) at −0.95 eV.", "The rest of the states lies in shells that aren't named, such as most elements' outer s, or in no orbital, as between the atoms. At the Fermi level it is so large that the named shells are a poor description. Most metals' empty p shells aren't projected on, so their neighbours' counts and shares take in part of that weight."]}, "run_times": {"this_property": ["Our DFT code, r²SCAN single point with density of states, 2 runs (12 atoms, 6×6×6 k-mesh, 11×11×11 k-mesh for the density of states): 42 to 49 s each on 16 vCPUs (AMD EPYC).", "Of these, the runs added for the analysis of the shells (methods run: r²SCAN) used 13 vCPU-minutes.", "Of these, the runs added for the analysis of the Fermi level (methods run: r²SCAN) used 11 vCPU-minutes.", "A calculation may also rest on runs that weren't added for it."]}}